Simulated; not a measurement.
{"formula": "IrSb2", "space_group": "P2_1/c", "property": "surface energy and band edges", "of": {"face": "(0 1 0)", "termination": "Sb, with Ir at 0.89 Å beneath it as cut"}, "method": {"name": "r²SCAN on a slab, with HSE06 for the band edges that are marked so", "program": "our DFT code", "known_error": "In our tests on ten faces, ionisation energies were on average 0.4 eV off in HSE06 and 0.8 in r²SCAN, and up to 1.1 and 1.7 too low (MgO), and seven faces' affinities 0.3 and 0.4 eV off on average, and up to 0.9 and 1.2; the surface energy is untested."}, "notes": ["The band edges are the crystal's own, and leave out the face's states in the gap.", "The cut breaks 9.8 Ir–Sb (2.62 to 2.69 Å) bonds per nm², for the two new faces together.", "The slab is bare and stoichiometric. A learned potential (PET-OMat) chose its cut and starting positions, from which r²SCAN relaxed it, with its middle held. A reconstruction may have been missed.", "The values leave out spin–orbit coupling."], "caution": "The crystal's structure or ground state is in some doubt; see the notes after the results.", "structure": {"cell": {"a": 6.647, "b": 6.594, "c": 6.746, "beta": 114.76}, "sites": [["Ir", "4e", 0.2287, 0.0007, 0.21], ["Sb", "4e", 0.1555, 0.6372, 0.3225], ["Sb", "4e", 0.3505, 0.1338, 0.6223]], "relaxed_in": "r²SCAN", "starting_structure": "a calculated one from the Materials Project", "slab": {"atoms": 36, "thickness_A": 19.8, "surface_cell": {"a": 6.65, "b": 6.75, "gamma": 114.8}}}, "values": {"surface_energy_J_per_m2": 1.19, "ionisation_energy_eV": 5.05, "electron_affinity_eV": 4.49, "ionisation_energy_hse06_eV": 5.16, "electron_affinity_hse06_eV": 4.4, "gap_at_face_eV": 0.12, "filled_surface_states_above_valence_top_eV": 0.23, "empty_surface_states_below_conduction_bottom_eV": 0.21, "tensile_surface_stress_averaged_over_directions_N_per_m": 0.2, "outer_atoms_move_out_from_slab_middle_A": {"Sb": {"least": 0.0, "greatest": 0.11}}}, "ground_state": {"method": "r²SCAN", "program": "our DFT code", "energy_above_hull_meV_per_atom": 0, "magnetic_order": "none"}, "notes_on_the_results": {"notes": ["The band edges in HSE06 rest on its gap for the crystal, of 0.76 eV. In our tests on eight semiconductors of Ru or Ir, HSE06's gaps were 0.3 eV wider than measured on average, and r²SCAN's were the nearer in six.", "The remaining notes are on the crystal's structure and ground state.", "An estimate puts this formula's other structure higher. It rests on a stored DFT result in ABINIT's r²SCAN, shifted by a fit to the scale of our DFT code's r²SCAN. Only the shift depends on a structure that a learned potential relaxed.", "Without spin–orbit coupling, a narrow gap in r²SCAN of a compound of Sb, Te, Hg or Tl can be too wide as well as too narrow."]}, "run_times": {"this_property": ["The learned potential PET-OMat, first guess at the structure, which DFT may not use (12 atoms): 12 s on 4 vCPUs (AMD EPYC).", "The learned potential PET-OMat, screening and relaxations of candidate slabs, 3 runs (at most 128 atoms): from 29 s (1 face) to 3.0 min (14 faces) on 16 vCPUs (Intel Xeon), summing to 4.2 min.", "Our DFT code, r²SCAN relaxation in a fixed cell, 11 runs (cell with vacuum): from 22 s (24 atoms, 16 k-points, 6 steps) to 77 s (36 atoms, 36 k-points, 4 steps) on 16 vCPUs (AMD EPYC), summing to 7.9 min.", "Our DFT code, r²SCAN single point, 11 runs: from 14 s (24 atoms, 25 k-points, cell with vacuum) to 76 s (12 atoms, 891 k-points) on 16 vCPUs, summing to 8.0 min.", "Our DFT code, r²SCAN single point, 5 runs: from 20 s (24 atoms, 9 k-points, cell with vacuum) to 35 s (24 atoms, 12 k-points, cell with vacuum) on 4 vCPUs, summing to 2.3 min.", "Our DFT code, r²SCAN single point with band energies, 2 runs (36 atoms, cell with vacuum): 59 s (81 k-points, bands at 16 k-points) and 64 s (25 k-points, bands at 20 k-points) on 16 vCPUs (AMD EPYC).", "Our DFT code, r²SCAN single point with band energies, 2 runs (12 atoms, bands at 1 k-point): 11 s (64 k-points) and 28 s (72 k-points) on 4 vCPUs.", "Our DFT code, HSE06 single point with band energies (12 atoms, 64 k-points, bands at 8 k-points): 49 s on 16 vCPUs (AMD EPYC).", "Our DFT code, HSE06 single point, 4 runs (24 atoms, cell with vacuum): from 56 s (12 k-points) to 2.2 min (16 k-points) on 16 vCPUs, summing to 6.3 min.", "Together these used 8.0 vCPU-hours.", "These runs were for 4 cuts of its faces together."]}}